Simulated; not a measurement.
{"formula": "MgRhZn4", "space_group": "F-43m", "property": "relaxed structure and formation energy", "method": {"name": "r²SCAN", "program": "dft", "known_error": "On alloys and other crystals with few anions or none in our tests, it missed measured formation enthalpies by 0.05 eV per atom and volumes by 1.5% on average. Its competing phases and elements may have used any of our builds. Put on one zero, their energies agreed within 0.13 meV per atom in nine of ten, but about one magnetic run in fifty ended in another state."}, "notes": ["A learned potential took the relaxation's first steps, and DFT finished it. No distortion of lower symmetry was looked for, except any that an order of spins or orbitals brings, so the crystal may be unstable against one.", "The hull is built from a list of measured and predicted phases of these elements, in the same method. Most of those were relaxed by a learned potential and then loosely by DFT, which in a few left the potential's cell as it was.", "In our tests the cohesive energies of 22 transition metals missed by 0.4 eV per atom on average, and a compound carries its elements' errors in proportion.", "The states at the Fermi level are averaged over about 0.1 eV.", "The formation energy is relative to hcp Mg, fcc Rh and hcp Zn.", "Our list of phases has no other structure of this formula, so none was compared."], "structure": {"cell": {"a": 6.982}, "sites": [["Mg", "4a", 0, 0, 0], ["Rh", "4c", 0.25, 0.25, 0.25], ["Zn", "16e", 0.6245, 0.6245, 0.6245]], "relaxed_in": "r²SCAN", "before_relaxation": {"source": "a calculated one from the Alexandria database", "space_group": "F-43m", "cell": {"a": 7.073}, "sites": [["Mg", "4a", 0, 0, 0], ["Rh", "4c", 0.25, 0.25, 0.25], ["Zn", "16e", 0.6244, 0.6244, 0.6244]]}}, "values": {"formation_energy_eV_per_atom": -0.278, "energy_above_hull_meV_per_atom": 66, "cohesive_energy_eV_per_atom": 2.45, "band_gap_eV": 0.0, "states_at_fermi_level_per_eV_per_atom": 0.35, "unenhanced_sommerfeld_coefficient_mJ_per_K2_per_mol_of_atoms": 0.83, "density_g_per_cm3": 7.58, "volume_Å3_per_atom": 14.18, "magnetic_order": "none", "dimensions_of_bonding": 3, "is_polar": false, "nearest_neighbours_Å": {"Zn–Zn": 2.46, "Rh–Zn": 2.89, "Mg–Zn": 2.9}, "neighbours": {"Mg": "12 Zn at 2.90 Å and 4 Rh at 3.02 Å", "Rh": "12 Zn at 2.89 Å and 4 Mg at 3.02 Å", "Zn": "6 Zn (3 at 2.46 and 3 at 2.48 Å), 3 Rh at 2.89 Å and 3 Mg at 2.90 Å [icosahedron]"}, "lowest_mixture_of_other_formulas": [{"formula": "Mg2RhZn3", "space_group": "R-3m", "share_of_atoms": 0.5, "formation_energy_eV_per_atom": -0.399, "structure_is_from": "Alexandria"}, {"formula": "Rh2Zn11", "space_group": "I-43m", "share_of_atoms": 0.433, "formation_energy_eV_per_atom": -0.275, "structure_is_from": "the Materials Project"}, {"formula": "RhZn3", "space_group": "I4/mmm", "share_of_atoms": 0.067, "formation_energy_eV_per_atom": -0.386, "structure_is_from": "Alexandria"}], "energy_above_that_mixture_meV_per_atom": 66}, "notes_on_the_results": {"notes": ["No lower state came from starting with parallel or opposed spins."]}, "run_times": {"relaxation_and_ground_state": ["The learned potential PET-MAD, first guess at the structure, which DFT may not use (6 atoms): 12 s on 4 vCPUs (AMD EPYC).", "r²SCAN single point, 10 runs: from 6 s (6 atoms, 7×7×7 k-mesh, light settings) to 38 s (12 atoms, 256 k-points, spin-polarised, light settings) on 4 vCPUs (Intel Xeon), summing to 2.1 min.", "r²SCAN relaxation (6 atoms, 432 k-points, 4 steps): 15 s on 4 vCPUs (Intel Xeon).", "r²SCAN single point with band energies (6 atoms, 8×8×8 k-mesh, bands at 96 k-points): 19 s on 4 vCPUs (Intel Xeon).", "Together these used 11 vCPU-minutes."]}}